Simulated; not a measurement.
{"formula": "CoPO4", "space_group": "Pc", "property": "electric field gradients and quadrupole couplings", "method": {"name": "r²SCAN+U (U = 2.3 eV on Co)", "program": "dft", "known_error": "In our tests on 74 crystals, none a known magnet or with a U, 83 quadrupole couplings lay typically 10% from the measured ones, but small ones can be far off, and in four salts with nearly degenerate d orbitals Fe's Mössbauer splittings were mostly 1.6 to 3 times too large."}, "notes": ["The gradients are for atoms at rest. Vzz is the tensor's principal value of largest size. A coupling is the size of eQVzz/h, for the isotope's tabulated quadrupole moment Q (Stone, IAEA, INDC(NDS)-0833, 2021). A site's number counts its element's sites in the structure's order.", "The gradients are those of the magnetic state, whose order, uneven filling of the orbitals or slight distortion can give a site a gradient or an asymmetry that the structure's symmetry forbids. Where it makes a site's atoms differ, the largest is given. An NQR line leaves out the hyperfine field of that order, which would split it.", "The remaining notes are on the crystal's structure and ground state.", "In our tests on oxides, the gap in r²SCAN with a U missed measured ones by 0.5 eV on average, and was about as often too wide as too narrow.", "r²SCAN+U can choose the wrong magnetic order, or give one to a crystal that really has none."], "caution": "Some of these results are doubtful; see the notes after them.", "values": {"sites": {"Co1": {"Vzz_1e21_V_per_m2": 16.3, "asymmetry": 0.35, "Vzz_axis": "at 47° to its shortest bond (to O)", "isotope": "59Co", "quadrupole_coupling_size_MHz": 165, "highest_NQR_line_MHz": 35.0}, "Co2": {"Vzz_1e21_V_per_m2": 19.5, "asymmetry": 0.04, "Vzz_axis": "at 48° to its shortest bond (to O)", "isotope": "59Co", "quadrupole_coupling_size_MHz": 198, "highest_NQR_line_MHz": 42.5}, "P1": {"Vzz_1e21_V_per_m2": 0.86, "asymmetry": 1.0}, "P2": {"Vzz_1e21_V_per_m2": 0.64, "asymmetry": 0.51}, "O1": {"Vzz_1e21_V_per_m2": 10.8, "asymmetry": 0.23, "isotope": "17O", "quadrupole_coupling_size_MHz": 6.71, "highest_NQR_line_MHz": 1.99}, "O2": {"Vzz_1e21_V_per_m2": 9.19, "asymmetry": 0.31, "isotope": "17O", "quadrupole_coupling_size_MHz": 5.69, "highest_NQR_line_MHz": 1.67}, "O3": {"Vzz_1e21_V_per_m2": 9.23, "asymmetry": 0.21, "isotope": "17O", "quadrupole_coupling_size_MHz": 5.71, "highest_NQR_line_MHz": 1.7}, "O4": {"Vzz_1e21_V_per_m2": 9.11, "asymmetry": 0.33, "isotope": "17O", "quadrupole_coupling_size_MHz": 5.64, "highest_NQR_line_MHz": 1.66}, "O5": {"Vzz_1e21_V_per_m2": 10.0, "asymmetry": 0.31, "isotope": "17O", "quadrupole_coupling_size_MHz": 6.19, "highest_NQR_line_MHz": 1.82}, "O6": {"Vzz_1e21_V_per_m2": 9.13, "asymmetry": 0.26, "isotope": "17O", "quadrupole_coupling_size_MHz": 5.65, "highest_NQR_line_MHz": 1.67}, "O7": {"Vzz_1e21_V_per_m2": 9.11, "asymmetry": 0.34, "isotope": "17O", "quadrupole_coupling_size_MHz": 5.64, "highest_NQR_line_MHz": 1.66}, "O8": {"Vzz_1e21_V_per_m2": 8.85, "asymmetry": 0.28, "isotope": "17O", "quadrupole_coupling_size_MHz": 5.48, "highest_NQR_line_MHz": 1.62}}}, "structure": {"cell": {"a": 8.161, "b": 5.294, "c": 8.251, "beta": 104.73}, "sites": [["Co", "2a", 0, 0.2032, 0], ["Co", "2a", 0.4977, 0.3015, 0.6741], ["P", "2a", 0.3659, 0.1992, 0.2967], ["P", "2a", 0.8732, 0.2987, 0.6224], ["O", "2a", 0.1978, 0.2136, 0.1651], ["O", "2a", 0.3394, 0.282, 0.4665], ["O", "2a", 0.4373, 0.0711, 0.8163], ["O", "2a", 0.4957, 0.3707, 0.243], ["O", "2a", 0.7074, 0.1983, 0.6521], ["O", "2a", 0.847, 0.4309, 0.0529], ["O", "2a", 0.9311, 0.1303, 0.496], ["O", "2a", 1.0129, 0.2963, 0.7888]], "relaxed_in": "r²SCAN+U (U = 2.3 eV on Co)", "starting_structure": "a calculated one from the Alexandria database"}, "ground_state": {"method": "r²SCAN+U", "program": "dft", "energy_above_hull_meV_per_atom": 74, "magnetic_order": "antiferromagnetic"}, "notes_on_the_results": {"notes": ["By Löwdin's projections, Co1's d orbitals hold 6.86 electrons, and dxy + dx²−y² − (dxz + dyz)/2 − dz² is +0.62, with z along the axis of Vzz; Co2's d orbitals hold 6.86 electrons, and dxy + dx²−y² − (dxz + dyz)/2 − dz² is +0.68, with z along the axis of Vzz. These counts move charge from anions to cations, so they compare only between sites with like neighbours, and to about 0.03 electron. A positive imbalance makes Vzz more positive, but uneven p orbitals, which aren't counted, often outweigh it.", "Where the asymmetry is near 1, Vzz's sign and axis say little.", "The remaining notes are on the crystal's structure and ground state.", "The crystal's relaxation moved far from the starting structure.", "Another structure of this formula, one from the Materials Project in space group Cmcm, lies 59 meV per atom below the crystal.", "Another structure of this formula, one from the Materials Project in space group Pnma, lies 52 meV per atom below the crystal.", "The electrons with a U may settle in several states, and this is the lowest that a search found in this cell."]}, "run_times": {"this_property": ["r²SCAN+U single point with electric field gradients (48 atoms, 60 k-points, spin-polarised): 2.0 min on 16 vCPUs (Intel Xeon).", "r²SCAN+U single point (48 atoms, 60 k-points, spin-polarised): 2.6 min on 16 vCPUs (Intel Xeon).", "Together these used 74 vCPU-minutes."]}}